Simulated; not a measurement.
{"formula": "La2Pd7In12", "space_group": "P-6", "property": "relaxed structure and formation energy", "method": {"name": "r²SCAN", "program": "dft", "known_error": "On alloys and other crystals with few anions or none in our tests, it missed measured formation enthalpies by 0.05 eV per atom and volumes by 1.5% on average. Its competing phases and elements may have used any of our builds. Put on one zero, their energies agreed within 0.13 meV per atom in nine of ten, but about one magnetic run in fifty ended in another state."}, "notes": ["A learned potential took the relaxation's first steps, and DFT finished it. No distortion of lower symmetry was looked for, except any that an order of spins or orbitals brings, so the crystal may be unstable against one.", "The hull is built from a list of measured and predicted phases of these elements, in the same method. Most of those were relaxed by a learned potential and then loosely by DFT, which in a few left the potential's cell as it was.", "In our tests the cohesive energies of 22 transition metals missed by 0.4 eV per atom on average, and a compound carries its elements' errors in proportion.", "The states at the Fermi level are averaged over about 0.1 eV.", "A label such as La1 counts that element's sites, in the structure's order.", "The formation energy is relative to double hcp La, fcc Pd (ferromagnetic in r²SCAN, unlike the real metal; the moments lower that metal by about 10 meV per Pd atom) and tetragonal In.", "Our list of phases has no other structure of this formula, so none was compared."], "values": {"formation_energy_eV_per_atom": -0.609, "energy_above_hull_meV_per_atom": 38, "cohesive_energy_eV_per_atom": 3.72, "band_gap_eV": 0.0, "states_at_fermi_level_per_eV_per_atom": 0.3, "unenhanced_sommerfeld_coefficient_mJ_per_K2_per_mol_of_atoms": 0.7, "density_g_per_cm3": 8.89, "volume_Å3_per_atom": 21.34, "magnetic_order": "none", "dimensions_of_bonding": 3, "is_polar": false, "nearest_neighbours_Å": {"Pd–In": 2.66, "La–Pd": 3.4, "La–In": 3.42}, "neighbours": {"La1": "6 Pd at 3.40 Å and 12 In (3 at 3.50, 6 at 3.64 and 3 at 3.75 Å)", "La2": "9 In (6 at 3.42 and 3 at 3.82 Å) and 6 Pd at 3.64 Å", "Pd1": "9 In (3 at 2.73 and 6 at 2.98 Å)", "Pd2": "7 In at 2.73 to 2.90 Å, 1 Pd at 3.48 Å and 2 La at 3.64 Å [1 more In at 3.58 Å]", "Pd3": "7 In at 2.66 to 2.82 Å and 2 La at 3.40 Å", "In1": "4 Pd (1 at 2.73, 1 at 2.77 and 2 at 2.82 Å), 3 In (1 at 3.04 and 2 at 3.09 Å) and 3 La (2 at 3.42 and 1 at 3.75 Å) [2 more In at 3.71 Å]", "In2": "4 Pd (1 at 2.73, 1 at 2.74 and 2 at 2.76 Å), 5 In (2 at 3.03, 1 at 3.04 and 2 at 3.12 Å) and 1 La at 3.50 Å [2 more In at 3.50 Å]", "In3": "4 Pd (1 at 2.66, 1 at 2.82 and 2 at 2.90 Å), 5 In (2 at 3.03, 1 at 3.06 and 2 at 3.09 Å) and 3 La (2 at 3.64 and 1 at 3.82 Å)", "In4": "5 Pd (2 at 2.79, 1 at 2.80 and 2 at 2.98 Å) and 7 In at 3.06 to 3.50 Å"}, "lowest_mixture_of_other_formulas": [{"formula": "LaPd2In4", "space_group": "Pnma", "share_of_atoms": 0.619, "formation_energy_eV_per_atom": -0.688, "structure_is_by_analogy": true}, {"formula": "Pd2In3", "space_group": "P-3m1", "share_of_atoms": 0.34, "formation_energy_eV_per_atom": -0.556, "structure_is_from": "the Materials Project"}, {"formula": "LaPd3In2", "space_group": "Pnma", "share_of_atoms": 0.041, "formation_energy_eV_per_atom": -0.795, "structure_is_by_analogy": true}], "energy_above_that_mixture_meV_per_atom": 38}, "structure": {"cell": {"a": 10.782, "c": 4.452}, "sites": [["La", "1a", 0, 0, 0], ["La", "1d", "1/3", "2/3", 0.5], ["Pd", "1e", "2/3", "1/3", 0], ["Pd", "3j", 0.0327, 0.4554, 0], ["Pd", "3k", 0.2456, 0.2311, 0.5], ["In", "3j", 0.1412, 0.7447, 0], ["In", "3j", 0.3746, 0.1942, 0], ["In", "3k", 0.0263, 0.2794, 0.5], ["In", "3k", 0.5415, 0.4198, 0.5]], "relaxed_in": "r²SCAN", "before_relaxation": {"source": "a calculated one from the Alexandria database", "space_group": "P-6", "cell": {"a": 10.844, "c": 4.504}, "sites": [["La", "1a", 0, 0, 0], ["La", "1d", "1/3", "2/3", 0.5], ["Pd", "1e", "2/3", "1/3", 0], ["Pd", "3j", 0.0318, 0.4566, 0], ["Pd", "3k", 0.2425, 0.2276, 0.5], ["In", "3j", 0.1429, 0.7461, 0], ["In", "3j", 0.3726, 0.1936, 0], ["In", "3k", 0.027, 0.2818, 0.5], ["In", "3k", 0.5398, 0.4181, 0.5]]}}, "notes_on_the_results": {"notes": ["No lower state came from starting with parallel spins."]}, "run_times": {"relaxation_and_ground_state": ["The learned potential PET-MAD, first guess at the structure, which DFT may not use (21 atoms): 10 s on 4 vCPUs (Intel Xeon).", "r²SCAN single point, 2 runs (21 atoms): 63 s (128 k-points, light settings) and 87 s (45 k-points, spin-polarised) on 4 vCPUs (Intel Xeon).", "r²SCAN single point, 3 runs (21 atoms): from 20 s to 37 s (both of those: 128 k-points, spin-polarised, light settings) on 16 vCPUs (Intel Xeon), summing to 83 s.", "r²SCAN relaxation (21 atoms, 144 k-points, 5 steps): 38 s on 16 vCPUs (Intel Xeon).", "r²SCAN single point with band energies (21 atoms, 144 k-points, bands at 78 k-points): 28 s on 16 vCPUs (Intel Xeon).", "Together these used 50 vCPU-minutes."]}}